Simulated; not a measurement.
{"material": "amorphous ZrO₂ on In₂AsP", "family": "amorphous insulators on silicon, germanium and other cubic channels", "design": {"channel": "In2AsP", "host": "Zr", "guest": null, "share": 0.4, "nitrogen": 0}, "what": "one periodic stack of amorphous ZrO₂ and In₂AsP(001), with two interfaces", "formula": "In48Zr48As20O108P20", "method": "A stack is periodic, with two abrupt interfaces on In₂AsP(001), and has no native oxide, interlayer, hydrogen or fixed charge. Both of the channel's faces end in In. The insulator has just enough extra anions to take the electrons of the faces' cut bonds. The channel is an unstrained, ordered cell of eight atoms, and not a random alloy. The insulator was melted and quenched between the faces by the learned potential PET-MAD, with every mass set to 25 u, under restraints that keep the channel whole, its back bonds free of anions, the anions apart and the film unpolarised. Then r²SCAN relaxed it for up to about eight steps at one k-point, with the channel's inner planes held, and lined up the two sides by the potentials at their atoms. The insulator's edges are medians over 6 cells of the glass alone, which PET-MAD quenched and r²SCAN relaxed. They are from PBE0 with 1/ε∞ of exact exchange, in one snapshot of PET-MAD's zero-point and 300 K vibrations. The channel's edges are HSE06's at r²SCAN's lattice, with the valence edge raised as spin–orbit coupling raises r²SCAN's. The code is our DFT code, but for the channel's lattice and spin–orbit shift and the glass's ε∞, which are VASP's.", "check_against_measurements": {"summary": "This method failed its check, against internal photoemission from one group on 12 channels and photoemission from seven groups on silicon. Between channels, a change in the insulator's conduction edge over the channel's valence edge was 0.68 eV off (root mean square), where 0.5 was allowed and predicting no change gives 0.70. A change of insulator was 0.69 eV off for electrons, against 0.64, and 0.87 for holes, against 0.92. Without silica, both were about twice as far off as predicting no change. Against internal photoemission, the conduction edges of insulators other than silica lay 0.5 eV too low on silicon, on average, and 0.5 eV too high on germanium. Barriers for holes were 0.7 eV too high on average, and Al₂O₃'s and HfO₂'s on silicon 0.9 to 2.3 eV too high. Nine of the alloy channels weren't compared, SiGe among them. The channel's gap, which the barrier for electrons subtracts, is unchecked, as are the density, the permittivity and the bonds.", "properties": {}}, "caveats": ["The potential feels no long-range field, and it sets where the ions near the interface end up, and so the interface's dipole. Melting eight pairs again in r²SCAN moved their mean barriers by up to 0.7 eV, and the standard errors leave that out.", "A stack has a gap if r²SCAN gives it over 0.3 eV at its one k-point. The others are averaged in, and the mean is unsound if they are the majority.", "By our own rule, a cell is partly crystallised if its cations' strongest Bragg peak is over half a perfect crystal's. Glassy ones have 0.15 to 0.4 of it, and some lie between.", "The hybrid's gaps of these glasses can miss those of real films by about 2 eV either way. Silica's is 9.9 eV against a measured 8.9 (Afanas'ev and Stesmans, 2000)."], "this_stack": {"electron_barrier_ev": 2.568, "hole_barrier_ev": 2.136, "r2scan_gap_at_one_k_point_ev": 1.418}, "mean_of_all_stacks": {"electron_barrier_ev": 2.43, "hole_barrier_ev": 2.275, "percent_with_a_gap": 100.0}, "partly_crystallised": false, "strongest_bragg_peak_of_the_cations": 0.243, "mean_atom_of_the_channel_faces": {"bonds_to_insulator_anions": 2.375, "bonds_to_insulator_cations": 0.188, "bonds_along_the_face": 0.0, "share_with_under_four_bonds": 0.062}, "largest_force_left_ev_angstrom": 0.081, "quench_ps": 13.8, "structure_from_learned_potential": {"lattice_angstrom": [[12.012, 0.0, 0.0], [0.0, 12.012, 0.0], [0.0, 0.0, 32.007]], "sites_fractional": [["In", 0.0031, 0.0512, 0.4819], ["In", 0.2685, 0.2414, 0.4685], ["In", 0.038, 0.5105, 0.4667], ["In", 0.2281, 0.7363, 0.454], ["In", 0.5464, 0.0106, 0.4696], ["In", 0.7473, 0.2384, 0.4651], ["In", 0.5005, 0.495, 0.4707], ["In", 0.7563, 0.7157, 0.4775], ["P", 0.1412, 0.3693, 0.4222], ["As", 0.3933, 0.1149, 0.4223], ["P", 0.1152, 0.8958, 0.4282], ["As", 0.3881, 0.6276, 0.4206], ["P", 0.6273, 0.3736, 0.4235], ["As", 0.8874, 0.1285, 0.4188], ["P", 0.6463, 0.8624, 0.4282], ["As", 0.8923, 0.627, 0.4233], ["In", 0.0125, 0.2584, 0.3741], ["In", 0.2482, 0.002, 0.3766], ["In", 0.0077, 0.7599, 0.3757], ["In", 0.2508, 0.5011, 0.3747], ["In", 0.5066, 0.252, 0.3751], ["In", 0.7501, 0.9979, 0.3765], ["In", 0.5151, 0.7586, 0.3757], ["In", 0.7509, 0.5024, 0.3773], ["P", 0.125, 0.125, 0.3284], ["As", 0.375, 0.375, 0.3284], ["P", 0.125, 0.625, 0.3284], ["As", 0.375, 0.875, 0.3284], ["P", 0.625, 0.125, 0.3284], ["As", 0.875, 0.375, 0.3284], ["P", 0.625, 0.625, 0.3284], ["As", 0.875, 0.875, 0.3284], ["In", 0.004, 0.0, 0.2815], ["In", 0.246, 0.25, 0.2815], ["In", 0.004, 0.5, 0.2815], ["In", 0.246, 0.75, 0.2815], ["In", 0.504, 0.0, 0.2815], ["In", 0.746, 0.25, 0.2815], ["In", 0.504, 0.5, 0.2815], ["In", 0.746, 0.75, 0.2815], ["P", 0.125, 0.375, 0.2346], ["As", 0.375, 0.125, 0.2346], ["P", 0.125, 0.875, 0.2346], ["As", 0.375, 0.625, 0.2346], ["P", 0.625, 0.375, 0.2346], ["As", 0.875, 0.125, 0.2346], ["P", 0.625, 0.875, 0.2346], ["As", 0.875, 0.625, 0.2346], ["In", 0.004, 0.25, 0.1876], ["In", 0.246, 0.0, 0.1876], ["In", 0.004, 0.75, 0.1876], ["In", 0.246, 0.5, 0.1876], ["In", 0.504, 0.25, 0.1876], ["In", 0.746, 0.0, 0.1876], ["In", 0.504, 0.75, 0.1876], ["In", 0.746, 0.5, 0.1876], ["P", 0.125, 0.125, 0.1407], ["As", 0.375, 0.375, 0.1407], ["P", 0.125, 0.625, 0.1407], ["As", 0.375, 0.875, 0.1407], ["P", 0.625, 0.125, 0.1407], ["As", 0.875, 0.375, 0.1407], ["P", 0.625, 0.625, 0.1407], ["As", 0.875, 0.875, 0.1407], ["In", 0.0034, 0.9985, 0.0893], ["In", 0.2498, 0.2435, 0.0932], ["In", 0.9922, 0.5072, 0.0916], ["In", 0.2371, 0.7599, 0.094], ["In", 0.5089, 0.9945, 0.0945], ["In", 0.7523, 0.2507, 0.091], ["In", 0.5052, 0.5012, 0.0944], ["In", 0.7536, 0.7477, 0.0906], ["P", 0.1083, 0.3624, 0.051], ["As", 0.3852, 0.1176, 0.0465], ["P", 0.1325, 0.8747, 0.0385], ["As", 0.3814, 0.644, 0.0522], ["P", 0.6354, 0.3922, 0.0468], ["As", 0.8867, 0.1343, 0.0396], ["P", 0.6337, 0.8806, 0.0455], ["As", 0.884, 0.6339, 0.0333], ["In", 0.0494, 0.2378, 0.9874], ["In", 0.2635, 0.0082, 0.9904], ["In", 0.0244, 0.7608, 0.9775], ["In", 0.2498, 0.4918, 0.0242], ["In", 0.5103, 0.261, 0.0053], ["In", 0.7297, 0.0327, 0.9962], ["In", 0.5211, 0.7464, 0.9992], ["In", 0.7216, 0.5301, 0.9899], ["O", 0.9299, 0.4402, 0.5065], ["O", 0.8466, 0.2302, 0.5191], ["O", 0.1641, 0.9223, 0.7418], ["O", 0.8463, 0.6528, 0.8941], ["O", 0.4929, 0.5015, 0.5378], ["Zr", 0.4293, 0.5681, 0.6171], ["O", 0.2187, 0.7369, 0.8169], ["O", 0.047, 0.3486, 0.9348], ["O", 0.4403, 0.9926, 0.518], ["O", 0.486, 0.9647, 0.6891], ["O", 0.0633, 0.5698, 0.5989], ["O", 0.3709, 0.3769, 0.4871], ["O", 0.059, 0.6633, 0.9186], ["O", 0.951, 0.4048, 0.758], ["O", 0.8365, 0.8415, 0.8594], ["O", 0.2458, 0.4751, 0.5678], ["Zr", 0.5803, 0.4062, 0.7012], ["O", 0.6728, 0.6904, 0.956], ["O", 0.2473, 0.8769, 0.6536], ["O", 0.8269, 0.0233, 0.6176], ["O", 0.0277, 0.011, 0.6671], ["O", 0.9117, 0.8619, 0.7119], ["Zr", 0.2761, 0.1685, 0.9118], ["O", 0.7887, 0.4662, 0.8201], ["Zr", 0.156, 0.8894, 0.8061], ["O", 0.3732, 0.3809, 0.0034], ["O", 0.2057, 0.1715, 0.9704], ["O", 0.2271, 0.5172, 0.9576], ["O", 0.2584, 0.0418, 0.5877], ["Zr", 0.3517, 0.826, 0.6069], ["O", 0.9181, 0.8642, 0.94], ["O", 0.4823, 0.5829, 0.9618], ["O", 0.0473, 0.0864, 0.5923], ["O", 0.1719, 0.6114, 0.4936], ["O", 0.6118, 0.0882, 0.7698], ["Zr", 0.0698, 0.3388, 0.718], ["Zr", 0.9103, 0.6716, 0.5839], ["O", 0.7076, 0.9881, 0.6977], ["O", 0.2444, 0.0221, 0.8173], ["O", 0.411, 0.519, 0.885], ["O", 0.8009, 0.2972, 0.8854], ["O", 0.0572, 0.883, 0.8644], ["Zr", 0.9546, 0.7209, 0.7463], ["Zr", 0.5038, 0.8258, 0.8232], ["Zr", 0.9982, 0.0361, 0.7321], ["O", 0.6164, 0.5175, 0.7463], ["O", 0.3323, 0.2163, 0.5416], ["Zr", 0.6493, 0.2586, 0.9142], ["O", 0.2922, 0.3381, 0.9043], ["O", 0.0816, 0.1806, 0.7473], ["O", 0.135, 0.1552, 0.5047], ["O", 0.2455, 0.2809, 0.6168], ["O", 0.4113, 0.7325, 0.8686], ["O", 0.7148, 0.3212, 0.7342], ["O", 0.3315, 0.7223, 0.7148], ["O", 0.669, 0.8688, 0.6338], ["O", 0.6499, 0.5813, 0.4898], ["O", 0.9136, 0.0799, 0.8658], ["O", 0.5671, 0.3038, 0.859], ["Zr", 0.4777, 0.6467, 0.7327], ["Zr", 0.2199, 0.5775, 0.709], ["O", 0.4568, 0.2692, 0.7925], ["O", 0.7295, 0.4287, 0.9387], ["Zr", 0.1663, 0.1861, 0.5681], ["O", 0.0951, 0.4811, 0.6805], ["O", 0.0359, 0.2888, 0.6574], ["O", 0.0268, 0.286, 0.8302], ["O", 0.1317, 0.1386, 0.8804], ["O", 0.479, 0.9771, 0.8503], ["Zr", 0.972, 0.728, 0.8599], ["Zr", 0.783, 0.0983, 0.5534], ["O", 0.0529, 0.3237, 0.5755], ["Zr", 0.7308, 0.1501, 0.726], ["O", 0.6175, 0.1087, 0.8846], ["O", 0.8892, 0.1513, 0.6998], ["O", 0.9742, 0.8247, 0.7966], ["O", 0.19, 0.8178, 0.5774], ["O", 0.4683, 0.9437, 0.6027], ["O", 0.9651, 0.1415, 0.9402], ["O", 0.644, 0.8519, 0.7933], ["O", 0.6376, 0.5722, 0.8765], ["Zr", 0.3746, 0.3837, 0.5512], ["O", 0.2468, 0.2877, 0.806], ["Zr", 0.4221, 0.0779, 0.5685], ["Zr", 0.6211, 0.2824, 0.611], ["Zr", 0.11, 0.4998, 0.9119], ["O", 0.8276, 0.2304, 0.5992], ["O", 0.6728, 0.3925, 0.651], ["Zr", 0.0195, 0.9938, 0.9139], ["O", 0.0364, 0.0244, 0.7969], ["O", 0.9679, 0.4588, 0.8745], ["O", 0.6225, 0.1099, 0.5823], ["Zr", 0.5277, 0.659, 0.907], ["Zr", 0.7824, 0.47, 0.7609], ["O", 0.2382, 0.3104, 0.7075], ["O", 0.5301, 0.5604, 0.6732], ["O", 0.6401, 0.1677, 0.9707], ["O", 0.5999, 0.6167, 0.5985], ["Zr", 0.0443, 0.4569, 0.812], ["O", 0.6099, 0.8119, 0.8816], ["Zr", 0.5928, 0.9238, 0.74], ["O", 0.4569, 0.7335, 0.6395], ["O", 0.4738, 0.8269, 0.9457], ["O", 0.4331, 0.8949, 0.7649], ["O", 0.0171, 0.7083, 0.5405], ["Zr", 0.5943, 0.0223, 0.6448], ["O", 0.3855, 0.1784, 0.8621], ["O", 0.2947, 0.0768, 0.694], ["Zr", 0.8883, 0.971, 0.8211], ["O", 0.2815, 0.5354, 0.6481], ["O", 0.89, 0.9986, 0.5252], ["O", 0.3702, 0.4689, 0.8077], ["Zr", 0.9392, 0.1538, 0.6387], ["Zr", 0.9603, 0.2554, 0.8881], ["O", 0.1651, 0.4626, 0.7597], ["O", 0.3873, 0.0491, 0.9364], ["Zr", 0.6358, 0.7107, 0.6507], ["Zr", 0.6745, 0.5398, 0.5518], ["Zr", 0.1467, 0.1601, 0.8131], ["O", 0.8422, 0.0466, 0.7665], ["O", 0.6711, 0.1064, 0.4977], ["Zr", 0.3391, 0.3582, 0.7581], ["O", 0.343, 0.6743, 0.5761], ["O", 0.8371, 0.611, 0.7364], ["Zr", 0.3162, 0.9152, 0.7132], ["Zr", 0.8888, 0.3639, 0.5574], ["O", 0.6882, 0.943, 0.9417], ["O", 0.6861, 0.3678, 0.559], ["O", 0.452, 0.6757, 0.7939], ["O", 0.4726, 0.3902, 0.6061], ["Zr", 0.1404, 0.4259, 0.6231], ["O", 0.9767, 0.8314, 0.615], ["O", 0.1762, 0.5175, 0.8543], ["Zr", 0.4037, 0.3531, 0.8516], ["O", 0.1504, 0.9527, 0.9451], ["O", 0.7798, 0.6942, 0.542], ["O", 0.0967, 0.6822, 0.723], ["Zr", 0.7845, 0.4934, 0.8818], ["O", 0.6543, 0.1755, 0.6674], ["Zr", 0.5279, 0.1425, 0.829], ["Zr", 0.8455, 0.8813, 0.653], ["Zr", 0.1128, 0.9351, 0.6163], ["O", 0.8072, 0.7127, 0.6405], ["Zr", 0.3389, 0.2141, 0.6679], ["Zr", 0.7578, 0.8026, 0.9156], ["Zr", 0.3253, 0.6165, 0.8353], ["Zr", 0.3873, 0.4477, 0.9461], ["O", 0.4513, 0.2982, 0.7058], ["O", 0.3743, 0.5085, 0.7287], ["O", 0.8354, 0.5141, 0.5818], ["O", 0.464, 0.1691, 0.6258], ["O", 0.9845, 0.6172, 0.8106], ["O", 0.5989, 0.7581, 0.7115], ["Zr", 0.168, 0.6484, 0.5577], ["O", 0.505, 0.3233, 0.9401], ["Zr", 0.5268, 0.9641, 0.9132]]}, "structure_after_r2scan": {"lattice_angstrom": [[12.012, 0.0, 0.0], [0.0, 12.012, 0.0], [0.0, 0.0, 32.007]], "sites_fractional": [["In", 0.9852, 0.0428, 0.4833], ["In", 0.2508, 0.2329, 0.4694], ["In", 0.0215, 0.5054, 0.4681], ["In", 0.2178, 0.7298, 0.4561], ["In", 0.5291, 0.0047, 0.4701], ["In", 0.7324, 0.2306, 0.4654], ["In", 0.4871, 0.4871, 0.4694], ["In", 0.7415, 0.7103, 0.4796], ["P", 0.1298, 0.3665, 0.4232], ["As", 0.3823, 0.1128, 0.4227], ["P", 0.1077, 0.8906, 0.4294], ["As", 0.3778, 0.6251, 0.4209], ["P", 0.6193, 0.3693, 0.4233], ["As", 0.8776, 0.1252, 0.4196], ["P", 0.6367, 0.8586, 0.4292], ["As", 0.8817, 0.6264, 0.4246], ["In", 0.0062, 0.2528, 0.3746], ["In", 0.2422, 0.996, 0.377], ["In", 0.0031, 0.7549, 0.3764], ["In", 0.2443, 0.4955, 0.3754], ["In", 0.5005, 0.2466, 0.3751], ["In", 0.7444, 0.9925, 0.3773], ["In", 0.5093, 0.7538, 0.3761], ["In", 0.7469, 0.4989, 0.3778], ["P", 0.125, 0.125, 0.3284], ["As", 0.375, 0.375, 0.3284], ["P", 0.125, 0.625, 0.3284], ["As", 0.375, 0.875, 0.3284], ["P", 0.625, 0.125, 0.3284], ["As", 0.875, 0.375, 0.3284], ["P", 0.625, 0.625, 0.3284], ["As", 0.875, 0.875, 0.3284], ["In", 0.004, 0.0, 0.2815], ["In", 0.246, 0.25, 0.2815], ["In", 0.004, 0.5, 0.2815], ["In", 0.246, 0.75, 0.2815], ["In", 0.504, 0.0, 0.2815], ["In", 0.746, 0.25, 0.2815], ["In", 0.504, 0.5, 0.2815], ["In", 0.746, 0.75, 0.2815], ["P", 0.125, 0.375, 0.2346], ["As", 0.375, 0.125, 0.2346], ["P", 0.125, 0.875, 0.2346], ["As", 0.375, 0.625, 0.2346], ["P", 0.625, 0.375, 0.2346], ["As", 0.875, 0.125, 0.2346], ["P", 0.625, 0.875, 0.2346], ["As", 0.875, 0.625, 0.2346], ["In", 0.004, 0.25, 0.1876], ["In", 0.246, 0.0, 0.1876], ["In", 0.004, 0.75, 0.1876], ["In", 0.246, 0.5, 0.1876], ["In", 0.504, 0.25, 0.1876], ["In", 0.746, 0.0, 0.1876], ["In", 0.504, 0.75, 0.1876], ["In", 0.746, 0.5, 0.1876], ["P", 0.125, 0.125, 0.1407], ["As", 0.375, 0.375, 0.1407], ["P", 0.125, 0.625, 0.1407], ["As", 0.375, 0.875, 0.1407], ["P", 0.625, 0.125, 0.1407], ["As", 0.875, 0.375, 0.1407], ["P", 0.625, 0.625, 0.1407], ["As", 0.875, 0.875, 0.1407], ["In", 0.0017, 0.9994, 0.0903], ["In", 0.2493, 0.2426, 0.0924], ["In", 0.988, 0.5099, 0.091], ["In", 0.2369, 0.7597, 0.0952], ["In", 0.504, 0.999, 0.0941], ["In", 0.7504, 0.2509, 0.0912], ["In", 0.5028, 0.5024, 0.0948], ["In", 0.7541, 0.7465, 0.0897], ["P", 0.0994, 0.3573, 0.0526], ["As", 0.3735, 0.1106, 0.0445], ["P", 0.1232, 0.8687, 0.0414], ["As", 0.3753, 0.6408, 0.0526], ["P", 0.6296, 0.3892, 0.0475], ["As", 0.8781, 0.1273, 0.0401], ["P", 0.6286, 0.8798, 0.047], ["As", 0.8805, 0.6346, 0.0317], ["In", 0.0326, 0.2307, 0.9896], ["In", 0.2435, 0.9909, 0.99], ["In", 0.0214, 0.7732, 0.9736], ["In", 0.2379, 0.4911, 0.0259], ["In", 0.4996, 0.2594, 0.0082], ["In", 0.719, 0.0261, 0.9957], ["In", 0.5142, 0.7457, 0.0014], ["In", 0.7107, 0.5283, 0.9912], ["O", 0.9161, 0.4323, 0.5084], ["O", 0.8259, 0.2229, 0.5205], ["O", 0.1404, 0.91, 0.7429], ["O", 0.8281, 0.6459, 0.8977], ["O", 0.4743, 0.495, 0.5359], ["Zr", 0.4022, 0.5571, 0.6198], ["O", 0.1876, 0.7243, 0.821], ["O", 0.0253, 0.3418, 0.9379], ["O", 0.422, 0.99, 0.5185], ["O", 0.4603, 0.9545, 0.6898], ["O", 0.0387, 0.561, 0.6015], ["O", 0.3547, 0.3689, 0.4859], ["O", 0.0418, 0.6604, 0.9185], ["O", 0.9231, 0.3934, 0.7615], ["O", 0.8115, 0.8306, 0.8601], ["O", 0.2202, 0.4635, 0.5687], ["Zr", 0.5569, 0.3924, 0.7026], ["O", 0.6534, 0.6858, 0.96], ["O", 0.2221, 0.8681, 0.6539], ["O", 0.8003, 0.0149, 0.6182], ["O", 0.0006, 0.0005, 0.668], ["O", 0.8853, 0.8512, 0.7131], ["Zr", 0.2553, 0.1565, 0.9127], ["O", 0.7561, 0.4542, 0.823], ["Zr", 0.1304, 0.8779, 0.8068], ["O", 0.3581, 0.3763, 0.0062], ["O", 0.1811, 0.1508, 0.9708], ["O", 0.2077, 0.5079, 0.9591], ["O", 0.2329, 0.0333, 0.5875], ["Zr", 0.3264, 0.8162, 0.6073], ["O", 0.8903, 0.8633, 0.9408], ["O", 0.4616, 0.5709, 0.9629], ["O", 0.0229, 0.0788, 0.5941], ["O", 0.1563, 0.6057, 0.4951], ["O", 0.5862, 0.0753, 0.7707], ["Zr", 0.0421, 0.3281, 0.7208], ["Zr", 0.886, 0.6629, 0.5856], ["O", 0.6817, 0.9768, 0.6986], ["O", 0.2171, 0.0105, 0.8195], ["O", 0.3889, 0.5095, 0.8864], ["O", 0.7782, 0.2888, 0.888], ["O", 0.0289, 0.8782, 0.8649], ["Zr", 0.9257, 0.7104, 0.7477], ["Zr", 0.4777, 0.8148, 0.8236], ["Zr", 0.9709, 0.0251, 0.7327], ["O", 0.5882, 0.5049, 0.7476], ["O", 0.3093, 0.2131, 0.5435], ["Zr", 0.6285, 0.2495, 0.9162], ["O", 0.273, 0.325, 0.9068], ["O", 0.0541, 0.17, 0.7496], ["O", 0.1153, 0.1491, 0.506], ["O", 0.2151, 0.2684, 0.6202], ["O", 0.3847, 0.7247, 0.8699], ["O", 0.6885, 0.3092, 0.736], ["O", 0.3054, 0.7117, 0.7156], ["O", 0.6426, 0.8594, 0.6346], ["O", 0.6357, 0.5746, 0.4899], ["O", 0.8896, 0.0714, 0.867], ["O", 0.5435, 0.2942, 0.8606], ["Zr", 0.4505, 0.6343, 0.7339], ["Zr", 0.1925, 0.5671, 0.7109], ["O", 0.4329, 0.2587, 0.7942], ["O", 0.7066, 0.4253, 0.94], ["Zr", 0.1421, 0.1787, 0.5694], ["O", 0.0694, 0.4691, 0.6829], ["O", 0.0058, 0.2796, 0.6605], ["O", 0.0049, 0.2763, 0.8332], ["O", 0.1095, 0.1247, 0.8829], ["O", 0.4584, 0.9676, 0.8501], ["Zr", 0.9505, 0.7191, 0.8611], ["Zr", 0.7599, 0.0898, 0.5541], ["O", 0.0259, 0.3136, 0.5783], ["Zr", 0.7044, 0.1375, 0.7272], ["O", 0.5901, 0.0994, 0.8878], ["O", 0.8625, 0.1392, 0.7009], ["O", 0.9498, 0.8124, 0.7979], ["O", 0.164, 0.8068, 0.5788], ["O", 0.442, 0.9361, 0.6034], ["O", 0.9427, 0.1348, 0.9419], ["O", 0.6165, 0.8357, 0.793], ["O", 0.6185, 0.5766, 0.8799], ["Zr", 0.3531, 0.3813, 0.5493], ["O", 0.2237, 0.2727, 0.8085], ["Zr", 0.3973, 0.0711, 0.5695], ["Zr", 0.5971, 0.2747, 0.6109], ["Zr", 0.0867, 0.4938, 0.9146], ["O", 0.8018, 0.2222, 0.6002], ["O", 0.6476, 0.3829, 0.6517], ["Zr", 0.9944, 0.9899, 0.9145], ["O", 0.011, 0.012, 0.7973], ["O", 0.9435, 0.4489, 0.8774], ["O", 0.5977, 0.1026, 0.5831], ["Zr", 0.4998, 0.653, 0.9096], ["Zr", 0.7543, 0.4578, 0.7639], ["O", 0.2111, 0.2969, 0.7107], ["O", 0.5012, 0.5484, 0.6748], ["O", 0.6338, 0.1663, 0.9732], ["O", 0.5728, 0.6052, 0.5998], ["Zr", 0.0194, 0.4469, 0.8144], ["O", 0.5842, 0.8068, 0.8831], ["Zr", 0.5659, 0.9114, 0.7404], ["O", 0.4307, 0.7248, 0.6407], ["O", 0.4524, 0.8136, 0.9476], ["O", 0.4064, 0.883, 0.766], ["O", 0.9923, 0.694, 0.5412], ["Zr", 0.5683, 0.0136, 0.6452], ["O", 0.3643, 0.1662, 0.8636], ["O", 0.2692, 0.0662, 0.6954], ["Zr", 0.8643, 0.9602, 0.8227], ["O", 0.2547, 0.524, 0.65], ["O", 0.8704, 0.9923, 0.5265], ["O", 0.3422, 0.4571, 0.8098], ["Zr", 0.9133, 0.1456, 0.6397], ["Zr", 0.9367, 0.2504, 0.8909], ["O", 0.137, 0.4494, 0.7624], ["O", 0.3591, 0.0302, 0.937], ["Zr", 0.6089, 0.7012, 0.6511], ["Zr", 0.6498, 0.5338, 0.5523], ["Zr", 0.1193, 0.1482, 0.8143], ["O", 0.8166, 0.0345, 0.7679], ["O", 0.6532, 0.1003, 0.4983], ["Zr", 0.3128, 0.3469, 0.7603], ["O", 0.3178, 0.6623, 0.5777], ["O", 0.8082, 0.5998, 0.7396], ["Zr", 0.2911, 0.9037, 0.7137], ["Zr", 0.8649, 0.3568, 0.5582], ["O", 0.6627, 0.9341, 0.9432], ["O", 0.6624, 0.3605, 0.5595], ["O", 0.4225, 0.6645, 0.795], ["O", 0.4474, 0.383, 0.6049], ["Zr", 0.1132, 0.4154, 0.6252], ["O", 0.9497, 0.8235, 0.6157], ["O", 0.1518, 0.5053, 0.8569], ["Zr", 0.3801, 0.3413, 0.8531], ["O", 0.1154, 0.9217, 0.949], ["O", 0.7547, 0.69, 0.5446], ["O", 0.0693, 0.6701, 0.7261], ["Zr", 0.7608, 0.4896, 0.884], ["O", 0.6273, 0.1661, 0.6691], ["Zr", 0.5057, 0.1329, 0.8304], ["Zr", 0.8178, 0.8726, 0.654], ["Zr", 0.0869, 0.9258, 0.6169], ["O", 0.7811, 0.7043, 0.6424], ["Zr", 0.3124, 0.2041, 0.6697], ["Zr", 0.735, 0.7933, 0.9165], ["Zr", 0.2994, 0.6057, 0.8375], ["Zr", 0.3681, 0.4367, 0.9476], ["O", 0.424, 0.2907, 0.7074], ["O", 0.3437, 0.4994, 0.7314], ["O", 0.81, 0.5068, 0.5823], ["O", 0.4382, 0.1599, 0.6272], ["O", 0.9564, 0.6045, 0.8134], ["O", 0.5712, 0.7466, 0.712], ["Zr", 0.1436, 0.6371, 0.5592], ["O", 0.4849, 0.3111, 0.9427], ["Zr", 0.505, 0.9516, 0.9132]]}, "definitions": "The barrier for holes is the channel's valence edge less the insulator's, and that for electrons is the insulator's conduction edge less the channel's. By our own rule, the glass's valence edge passes over one filled level for every 20 anions, which in oxides usually puts it 0.2 to 0.7 eV under the highest, and with nitrogen can put it further. Its conduction edge passes over up to as many empty levels that are spread over fewer than ten atoms.", "run_times": ["r²SCAN and HSE06 on the channel's crystal in our DFT code (8 atoms): 118 s on 16 vCPUs (AMD EPYC).", "melt, quench and vibrations of the glass with PET-MAD, 6 runs (99 atoms): 888 to 1,535 s each on 4 vCPUs (AMD EPYC, Intel Xeon).", "r²SCAN relaxation of the glass in our DFT code, 6 runs (99 atoms): 70 to 394 s each on 16 vCPUs (AMD EPYC, Intel Xeon).", "levels of the glass in our DFT code, once with HSE06 and twice with dielectric-dependent PBE0, 6 runs (99 atoms): 195 to 486 s each on 16 vCPUs (AMD EPYC, Intel Xeon).", "melt and quench of the insulator on the channel with PET-MAD, 10 runs (244 atoms): 581 to 1,944 s each on 16 vCPUs (AMD EPYC, Intel Xeon).", "r²SCAN relaxation of the stack in our DFT code, 10 runs (244 atoms): 250 to 656 s each on 16 vCPUs (AMD EPYC, Intel Xeon)."]}